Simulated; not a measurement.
{"formula": "Ba2GeO2S2", "space_group": "P2_1/m", "property": "dielectric response", "method": {"name": "r²SCAN perturbation theory, at 0 K", "program": "dft", "known_error": "In our tests against measurements, in r²SCAN, electronic permittivities of main-group and closed-shell compounds were typically 4% too high (65 crystals), and static ones under 20 were 4% off (85, mostly measured at room temperature)."}, "notes": ["The indices and the reflectance, at normal incidence, hold well below the gap and above the vibrations, and the polarisability is by Clausius and Mossotti's relation. A single permittivity is a mean over directions, and the single index and the reflectance follow from the mean electronic permittivity. The principal indices are listed lowest first, and the birefringence is their spread.", "Tensors have x along a and y in the plane of a and b, and a Born tensor is that of the atom at its site's listed position, with a row for each direction of the field. An element's sites are numbered in the structure's order.", "The listed frequencies are harmonic, at Γ and transverse, with each degenerate set given once. Stability away from Γ wasn't calculated.", "The remaining notes are on the crystal's structure and ground state.", "The gap in r²SCAN is typically 20 to 30% too narrow, by our tests."], "caution": "Some of these results are doubtful; see the notes after them.", "values": {"static_permittivity": 11.2, "electronic_permittivity": 4.0, "ionic_permittivity": 7.24, "refractive_index": 2.0, "principal_refractive_indices": [1.972, 1.981, 2.046], "birefringence": 0.074, "reflectance_below_the_gap": 0.111, "electronic_polarisability_Å3_per_formula_unit": 18.8, "static_permittivity_tensor": [[10.6, 0, -0.1], [0, 11.5, 0], [-0.1, 0, 11.7]], "electronic_permittivity_tensor": [[3.97, 0, -0.1], [0, 3.89, 0], [-0.1, 0, 4.14]], "born_charges_e": [{"site": "Ba1", "mean": 2.56, "tensor": [[2.77, 0, -0.18], [0, 2.75, 0], [-0.06, 0, 2.17]]}, {"site": "Ba2", "mean": 2.77, "tensor": [[2.49, 0, 0.25], [0, 2.77, 0], [0.09, 0, 3.05]]}, {"site": "Ge", "mean": 2.63, "tensor": [[2.59, 0, -0.24], [0, 2.21, 0], [-0.24, 0, 3.1]]}, {"site": "O", "mean": -2.16, "tensor": [[-2.04, -0.16, -0.02], [-0.16, -2.3, -0.05], [-0.02, -0.04, -2.14]]}, {"site": "S1", "mean": -1.85, "tensor": [[-2.12, 0, 0.45], [0, -1.52, 0], [0.55, 0, -1.89]]}, {"site": "S2", "mean": -1.8, "tensor": [[-1.66, 0, -0.23], [0, -1.61, 0], [-0.31, 0, -2.14]]}], "infrared_active_frequencies_cm-1": [64, 70, 115, 119, 125, 126, 130, 137, 141, 190, 239, 256, 318, 371, 396, 417, 666, 700], "permittivity_that_each_adds": [0.0, 0.1, 0.59, 0.76, 0.28, 1.81, 1.61, 0.59, 0.01, 0.03, 0.29, 0.03, 0.48, 0.17, 0.12, 0.21, 0.12, 0.05], "other_optical_frequencies_cm-1": [52, 76, 80, 86, 89, 107, 126, 129, 135, 143, 144, 161, 181, 247, 262, 334, 372, 397, 423, 666, 694], "highest_polar_longitudinal_frequency_cm-1": 715}, "structure": {"cell": {"a": 6.651, "b": 6.207, "c": 8.037, "beta": 107.91}, "sites": [["Ba", "2e", 0.1878, 0.25, 0.0347], ["Ba", "2e", 0.2089, 0.25, 0.5516], ["Ge", "2e", 0.7728, 0.25, 0.1984], ["O", "4f", 0.0546, 0.5249, 0.7537], ["S", "2e", 0.5955, 0.25, 0.3875], ["S", "2e", 0.6207, 0.25, 0.914]], "relaxed_in": "r²SCAN", "starting_structure": "a calculated one from the Open Quantum Materials Database"}, "ground_state": {"method": "r²SCAN", "program": "dft", "energy_above_hull_meV_per_atom": 16, "magnetic_order": "none"}, "notes_on_the_results": {"notes": ["The k-mesh may be coarse for the vibrations. It wasn't refined further, since a small error in their forces would change the static permittivity by under 4%.", "Of the 7.24 that the ions add to the mean permittivity, 1.81 comes from the vibration at 126 cm⁻¹ (kinetic energy 42% O, 28% Ge and 27% Ba), 1.61 from that at 130 cm⁻¹ (37% Ba, 33% S and 21% Ge) and 0.76 from that at 119 cm⁻¹ (59% Ba, 20% Ge and 12% S). The lowest vibration that adds 0.1 or more is at 115 cm⁻¹ (55% S and 39% Ba), and adds 0.59. The polar vibrations' mean frequency, weighted by what each adds and taken over inverse squares, is 136 cm⁻¹.", "The lowest optical vibration's kinetic energy is 87% Ba, and the highest one's 90% O.", "The structure's symmetry forbids piezoelectricity."]}, "run_times": {"this_property": ["r²SCAN DFPT Γ-point phonons, permittivity and Born charges with their ground state (14 atoms, 30 k-points, further k-points of its own for the field's response): 28 s on 16 vCPUs (AMD EPYC)."]}}